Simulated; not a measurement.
{"formula": "AgCN4H4", "space_group": "P-1", "property": "large polarons", "method": {"name": "r²SCAN+rVV10, by Fröhlich's model and Feynman's solution of it, from the band masses, the Born charges and the vibrations at Γ, with the response to a field in r²SCAN", "program": "dft", "known_error": "In our tests on six simple semiconductors and halides, the electrons' coupling lay within 20% of the value that follows from measurements in five (listed by Devreese, arXiv:cond-mat/0004497) and was half of it in CuCl (whose measured phonon we took from memory), and holes, edges of d or f bands and compounds of Pb, Bi or Po weren't tested."}, "notes": ["Masses are in electron masses, at the polar phonons' energy from each band edge, and α is the Fröhlich coupling. The model leaves out short-range forces, which can trap a carrier whatever its α.", "Here k is in the reciprocal vectors of the cell that is given.", "The remaining notes are on the crystal's structure and ground state.", "r²SCAN makes azides too stable beside N₂. So an azide can seem stable though the real one would release energy by giving off N₂.", "The gap in r²SCAN+rVV10 is typically 20 to 30% too narrow, by our tests."], "caution": "The crystal's structure or ground state is in some doubt; see the notes after the results.", "values": {"electron_frohlich_coupling": 4.58, "electron_polaron_binding_meV": 114, "electron_polaron_mass_m_e": 5.1, "hole_frohlich_coupling": 4.98, "hole_polaron_binding_meV": 127, "hole_polaron_mass_m_e": null, "mean_longitudinal_polar_phonon_meV": 24}, "structure": {"cell": {"a": 5.626, "b": 5.937, "c": 6.31, "alpha": 67.57, "beta": 73.72, "gamma": 86.89}, "sites": [["Ag", "2i", 0.0712, 0.0669, 0.2413], ["C", "2i", 0.3853, 0.5728, -0.0003], ["N", "2i", 0.1774, 0.4392, 0.2069], ["N", "2i", 0.2057, 0.1759, 0.7732], ["N", "2i", 0.3639, 0.788, 0.4105], ["N", "2i", 0.4222, 0.1913, 0.679], ["H", "2i", 0.0248, 0.5406, 0.2036], ["H", "2i", 0.2163, 0.4263, 0.3593], ["H", "2i", 0.3322, 0.6063, 0.8366], ["H", "2i", 0.4268, 0.7516, -0.0008]], "relaxed_in": "r²SCAN+rVV10", "starting_structure": "a measured one from the Crystallography Open Database"}, "ground_state": {"method": "r²SCAN+rVV10", "program": "dft", "energy_above_hull_meV_per_atom": 302, "magnetic_order": "none"}, "notes_on_the_results": {"notes": ["ε∞ is 3.56 and ε₀ is 6.86, and 1/ε∞ − 1/ε₀, as a mean over directions, is 0.133. The longitudinal polar modes that screen most lie between 11 and 128 meV. One mean stands for them only roughly.", "Electrons, at the zone-boundary point k = (0, 0.5, 0): the conductivity mass is 1.3, and α uses ⟨√m⟩² = 1.6. Summed over the polar modes, α is 4.58, and with a mean phonon of 23 meV the length √(ħ/2mω) is 10.2 Å. The polaron is bound by 114 meV, and its mass is 5.1. With the band's anisotropy, the coupling adds to the polaron's mass, to first order, as α = 5.35 would in a round band. By direction and band, the masses run from about 0.66 to 6.3 or more, so one mass stands for them only roughly.", "Holes, at the zone-boundary point k = (0.5, 0.5, 0.5): the conductivity mass is 1.3, and α uses ⟨√m⟩² = 1.9. Summed over the polar modes, α is 4.98, and with a mean phonon of 24 meV the length √(ħ/2mω) is 9.1 Å. The polaron is bound by 127 meV, and its mass is 10. With the band's anisotropy, the coupling adds to the polaron's mass, to first order, as α = 6.87 would in a round band. By direction and band, the masses run from about 0.66 to 21 or more, so one mass stands for them only roughly. The polaron's mass counts as no value, since at so strong a coupling it rises steeply with any error in α, and the carrier may trap itself.", "Each band within 0.12 eV of an edge is calculated out to 0.4 Å⁻¹ from it, and interpolated smoothly between the calculated directions. The conductivity mass is from the carriers' mean squared speed in those bands, by Boltzmann's weights. Their kT is set to two fifths of the phonons' energy, so that a parabolic band's current would be carried at that energy.", "For the coupling and the range of masses, a band is taken as a parabola in each direction, which understates α and the polaron's mass where it flattens further out. Where it doesn't reach the phonons' energy, the parabola is fitted where it comes nearest to that, and is rough. In the coupling, a split-off band counts by its Boltzmann factor at 300 K, or is left out if it's over 0.04 eV away and flat in some direction. A polaron's mass is the conductivity mass times the factor that Feynman's whole solution gives for the ellipsoid that best fits its band.", "The remaining notes are on the crystal's structure and ground state.", "Its volume ends 10% smaller than in the measured structure from which it began."]}, "run_times": {"this_property": ["r²SCAN+rVV10 finite-difference Γ-point phonons with their ground state (20 atoms, 48 k-points): 1.9 min on 16 vCPUs (AMD EPYC).", "r²SCAN DFPT permittivity and Born charges with their ground state (20 atoms, 48 k-points, further k-points of its own for the field's response): 13 s on 16 vCPUs (AMD EPYC).", "r²SCAN+rVV10 single point with band energies, 4 runs (20 atoms, 48 k-points): from 5 s (bands at 15 k-points) to 12 s (bands at 189 k-points) on 16 vCPUs (AMD EPYC), summing to 33 s.", "Together these used 42 vCPU-minutes."]}}